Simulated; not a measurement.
{"defect": "interstitial O", "place": "0.3 Å into the Si from interface 1, Si(110) under SiO₂", "stack": "SiO₂ on Si(110)", "series": ["interstitial O in a stack of SiO₂ on Si(110), by its depth at interface 1, Si(110) under SiO₂"], "model": "The clean cell has 231 atoms and is 10.9 × 11.5 Å in the plane. It repeats 19 Å of Si and 12 Å of amorphous SiO₂, with no vacuum. In the plane the Si has r²SCAN's lattice constant (a = 5.444 Å). The film is one small, fully bonded network of about 2.3 g/cm³, which stands in for the glass. The channel's atoms with one, two and three bonds to O number 10, 1 and 0 at interface 1, and 10, 0 and 0 at interface 2. The cell is one of 48 networks that were annealed by switching bonds under a model of springs, with six H atoms on chosen sorts of site. The learned potential PET-MAD relaxed the lowest, and r²SCAN chose among eight for a low energy, a clean gap, a small field in the channel and a usual density. The cell was aged until 47 anneals and pushes with PET-MAD proposed nothing that r²SCAN put 0.01 eV lower. r²SCAN then relaxed its atoms and its period. A real interface has many local structures, and this is only one.", "method": "Plane-wave PAW DFT in our DFT code, with waves that fade out about a cutoff of 510 eV and end at 561, the one k-point (¼, ¼, ¼) and 0.01 eV of Gaussian smearing. The meta-GGA r²SCAN and the screened hybrid HSE06 each relaxed all the atoms, at a fixed lattice. The learned potential PET-MAD, which knows no charge, relaxed 128 starts near this site and proposed 27 forms. Rough neutral single points, and then the relaxed states' orbitals, suggested which charges could be stable with the Fermi level between about -1.6 and 2.7 eV on HSE06's scale below. No charge past ±4 was tried, nor past ±2 in a cell that differs from the clean one only by an O atom or an added H. r²SCAN relaxed the likeliest forms, and some that were built by rule, with the charge +2, +1, 0, −1 or −2. In each charge that it held, it also relaxed any new form among the lowest two that another learned potential found from those forms and 32 or more distortions. That search had two rounds, whose starts and forms are counted together, repeats included. The second had more and other distortions, and handed up to twice as many forms to r²SCAN. HSE06 relaxed the lowest of them and further starts, with the charge +2, +1 or 0. Each charge's lowest state was then solved again, in every functional, with a free spin and a search for lower electronic states. A charge counts only if it stays at the defect. Its periodic images are removed by this study's own solution of Komsa and Pasquarello's model, with a Gaussian charge and a fitted dipole between layers of calculated permittivity, lined up at the far atoms. As a check, HSE06 relaxed each state again in a cell of twice the area, without that search. A layer's band edges are calculated apart, in the same functional on a k-mesh, and lined up by the potential at its inner atoms. They are the bulk material's, and lack a thin layer's confinement, though a monolayer's are those of the lone sheet. A crystal's have r²SCAN's shift from spin–orbit coupling, which nothing else has, and a glass's lie in the tails of its bands. No energy has vibrations or temperature.", "known_errors": "Against 10 measured levels of dangling bonds at Si and SiC under SiO₂, HSE06 was 0.58 eV off on average (28% of the gap). That failed our check, as it did no better between like cases than predicting no change. On Si its +1/0 levels were on average 0.31 eV too low (28%), and its 0/−1 levels 0.13 eV too high (12%). On SiC those of a C adatom over a second-layer C, which may not be the measured centre, were 2.01 eV too high (62%). Against 46 measured levels of main-group defects in bulk crystals, placed in the middle of such stacks' channels, HSE06 gave a value for 43, and was 0.13 eV off on average (7% of the gap). That missed our marks, but beat predicting no change between like cases. Against 24 measured levels of transition metals placed likewise, HSE06 was 0.18 eV off on average (13% of the gap). That passed our check. Against 9 measured levels in insulators, which are less surely assigned, HSE06 gave a value for 7, and was 0.54 eV off on average (8% of the insulator's calculated gap), mostly too low. That missed our marks, but beat predicting no change between like cases. Against 36 measured valence offsets at insulators, HSE06 was 0.73 eV off on average (36% of their size), mostly too low. That missed our marks, but beat predicting no change between like cases. HSE06's isotropic hyperfine couplings were a median of 22% from 9 measured ones. That missed our marks, but beat predicting no change between like cases. This stack's HSE06 barrier for holes from Si into amorphous SiO₂, as a mean over its interfaces, is 0.91 eV (20%) under the median of 4 laboratories' measurements. This stack's HSE06 barrier for electrons from the valence edge of Si into amorphous SiO₂, as a mean over its interfaces, is 0.33 eV (8%) under the median of 2 laboratories' measurements. A 4×4 k-mesh moved r²SCAN's formation energies of seven defects by up to 0.03 eV (about 1%) in a stack on Si that is 12 Å wide, and a Si vacancy's by 0.18 eV (about 5%) in one of 11 Å. The search for forms had one round unless the method says two, and it can miss a lower one, above all in a glass. After one round, a harder search put some charge over 0.1 eV lower in r²SCAN in 18 of 70 random defects, by 0.55 eV on average (19% of those formation energies) and up to 1.3. After two, a third round did so in 8 of 50 others, by 0.47 eV on average (23% of those formation energies) and up to 1.0. A state with fewer than two unpaired electrons had our DFT code's light search for lower electronic states, and its standard one lowered none of 180 such states. In 139 defects, VASP's r²SCAN levels on the same structures differed by 0.02 eV on average (0.8% of the first layer's HSE06 gap).", "notes": ["In charge +2 it lies 1.7 Å into the Si from interface 1, Si(110) under SiO₂.", "In charge +1 it lies 1.6 Å into the Si from interface 1, Si(110) under SiO₂.", "At a level outside the gap of Si, one of the two charges would in time give its carrier to those bands. It stays at the defect here, since this thin cell's gap is wider or its own atoms hold it."], "conventions": "Edges, levels and orbitals count from each functional's own valence edge of Si, where that layer comes nearest to the defect. A formation energy has the Fermi level there, and exchanges atoms with O₂ molecules. Atoms keep their numbers in the clean stack. The near atoms' places count from the defect's centre, with z across the layers. Each is at its periodic image nearest that, so a bond may cross the cell's edge. An IAO charge is an atom's charge in our DFT code's intrinsic atomic orbitals. A distortion includes any shift of whole layers against each other, which so small a cell can exaggerate.", "band_edges_eV": {"HSE06": {"Si": {"valence": 0.0, "conduction": 1.13}, "amorphous SiO₂": {"valence": -3.53, "conduction": 3.94}}, "HISS": {"Si": {"valence": 0.0, "conduction": 1.41}, "amorphous SiO₂": {"valence": -4.01, "conduction": 4.53}}, "TASK": {"Si": {"valence": 0.0, "conduction": 1.0}, "amorphous SiO₂": {"valence": -3.29, "conduction": 5.2}}, "r²SCAN": {"Si": {"valence": 0.0, "conduction": 0.76}, "amorphous SiO₂": {"valence": -2.95, "conduction": 3.41}}, "G₀W₀ from HSE06, in the bulk crystal, on HSE06's scale, with no like correction to the defect's levels": {"known_error": "G₀W₀'s edges aren't shown to be better than the hybrids'. It has no vertex terms or vibrations, its gap of Si is 1.41 eV, or 26% over the 1.12 measured at room temperature, and a start from r²SCAN made seven crystals' gaps 6 to 15% narrower.", "Si": {"valence": -0.55, "conduction": 0.86}}}, "lowest held charges as the Fermi level rises through the gap of Si": {"HSE06": ["0"], "HISS": ["0"], "TASK": ["0"], "r²SCAN": ["0"]}, "charge_transition_levels": [{"charges": "+2/+1", "eV": {"HSE06": 0.15, "HISS": 0.24, "TASK": -0.3, "r²SCAN": -0.19}, "against Si": {"in the gap": ["HSE06", "HISS"], "under the valence edge": ["TASK", "r²SCAN"]}, "in_HSE06": {"both_charges_can_be_the_lowest": false, "mass_weighted_distortion_angstrom_root_u": 5.7, "note": "The two charges differ in their bonds, so the distortion and any relaxation energy include that rebonding, which may have a barrier.", "from the edges of Si, eV": {"over_valence": 0.15, "under_conduction": 0.98}, "from the edges of amorphous SiO₂, eV": {"over_valence": 3.68, "under_conduction": 3.79}, "eV in a cell of twice the area": 0.13}}, {"charges": "+2/0", "eV": {"HSE06": -0.66, "HISS": -0.54, "TASK": -1.18, "r²SCAN": -0.94}, "against Si": {"under the valence edge": ["HSE06", "HISS", "TASK", "r²SCAN"]}, "in_HSE06": {"both_charges_can_be_the_lowest": true, "mass_weighted_distortion_angstrom_root_u": 15.9, "note": "The two charges differ in their bonds, so the distortion and any relaxation energy include that rebonding, which may have a barrier.", "from the edges of Si, eV": {"over_valence": -0.66, "under_conduction": 1.79}, "from the edges of amorphous SiO₂, eV": {"over_valence": 2.87, "under_conduction": 4.6}, "eV in a cell of twice the area": -0.7}}, {"charges": "+1/0", "eV": {"HSE06": -1.47, "HISS": -1.33, "TASK": -2.06, "r²SCAN": -1.68}, "against Si": {"under the valence edge": ["HSE06", "HISS", "TASK", "r²SCAN"]}, "in_HSE06": {"both_charges_can_be_the_lowest": false, "mass_weighted_distortion_angstrom_root_u": 16.6, "note": "The two charges differ in their bonds, so the distortion and any relaxation energy include that rebonding, which may have a barrier.", "from the edges of Si, eV": {"over_valence": -1.47, "under_conduction": 2.59}, "from the edges of amorphous SiO₂, eV": {"over_valence": 2.07, "under_conduction": 5.41}, "at the fixed atoms of charge +1": {"vertical_level_eV": 0.9, "relaxation_energy_eV": 2.37}, "eV in a cell of twice the area": -1.54}}], "U = E(q+1) + E(q−1) − 2E(q), in eV, by q": {"+1": {"HSE06": -1.61, "HISS": -1.56, "TASK": -1.76, "r²SCAN": -1.49}}, "charge_states": [{"charge": "+2", "formation_energy_eV": {"HSE06": -2.6, "HISS": -3.14, "r²SCAN": -2.24}, "in_HSE06": {"net_spin_moment_mu_B": 0, "atoms": [{"atom": "O232", "bonds_angstrom": {"Si119": 1.685, "Si112": 1.812, "Si97": 1.835}, "bond_angles_degrees": [98.0, 119.7, 140.6], "iao_charge": -0.81}, {"atom": "Si97", "bonds_angstrom": {"O232": 1.835, "Si99": 2.329, "Si85": 2.332, "Si103": 2.391}, "bond_angles_degrees": [99.1, 100.9, 109.6, 110.9, 115.1, 120.7], "iao_charge": 0.4, "iao_charge_in_the_clean_stack": -0.06}, {"atom": "Si119", "bonds_angstrom": {"O186": 1.583, "O232": 1.685, "O161": 1.776, "Si117": 2.295}, "bond_angles_degrees": [85.1, 94.4, 109.2, 110.8, 118.8, 126.4], "iao_charge": 1.31, "iao_charge_in_the_clean_stack": 0.49}], "new_bonds_angstrom": {"Si97–O232": 1.84, "Si112–O232": 1.81, "Si119–O161": 1.78, "Si119–O232": 1.69}, "broken_bonds_angstrom": {"Si97–Si119": 3.04}, "largest_move_of_a_host_atom_angstrom": {"within 5 Å": 1.14, "beyond": 0.34}, "included_correction_for_periodic_images_eV": 0.22, "near_atoms_angstrom": {"Si109": [0.85, -0.96, -0.6], "Si112": [-0.31, 1.04, -1.01], "O197": [1.73, -1.02, 0.77], "O161": [-0.67, 2.26, 0.23], "O232": [1.01, 2.22, -1.4], "Si118": [-0.69, -2.71, -0.63], "O193": [-1.52, -2.63, 0.78], "Si119": [0.65, 3.36, -0.21], "Si101": [-1.97, 0.95, -2.66], "O177": [-2.02, -0.84, 2.69], "Si100": [2.16, -1.02, -2.55], "Si155": [-2.66, -1.92, 1.68], "Si154": [2.57, -2.0, 1.77], "Si137": [-1.96, 3.14, 1.06], "O170": [-3.64, -1.07, 0.71], "O186": [1.75, 3.33, 0.94], "H121": [4.03, 0.99, 0.6], "Si97": [2.19, 2.65, -2.74], "Si99": [3.63, 0.82, -2.55], "Si117": [-0.73, 5.11, -0.73], "Si85": [0.74, 2.84, -4.56], "Si103": [3.41, 4.67, -2.41]}}, "change of HSE06's formation energy in a cell of twice the area, eV": 0.03, "higher_forms_without_the_electronic_search": {"r²SCAN": [{"eV_higher": 0.22, "net_spin_moment_mu_B": 0, "new_bonds_angstrom": {"Si109–O232": 1.66, "Si112–O232": 1.63, "Si119–O161": 1.85}, "broken_bonds_angstrom": {"Si109–Si112": 2.86, "Si112–Si119": 3.09}}]}}, {"charge": "+1", "formation_energy_eV": {"HSE06": -2.45, "HISS": -2.9, "r²SCAN": -2.44}, "in_HSE06": {"net_spin_moment_mu_B": 1, "atoms": [{"atom": "O232", "bonds_angstrom": {"Si119": 1.594, "Si97": 1.678}, "bond_angles_degrees": [133.8], "iao_charge": -0.89}, {"atom": "Si112", "bonds_angstrom": {"O161": 1.801, "Si101": 2.33, "Si109": 2.341}, "bond_angles_degrees": [109.4, 112.9, 121.2], "iao_charge": 0.4, "iao_charge_in_the_clean_stack": 0.51}, {"atom": "Si97", "bonds_angstrom": {"O232": 1.678, "Si99": 2.327, "Si85": 2.346, "Si103": 2.36}, "bond_angles_degrees": [97.2, 107.9, 109.9, 111.1, 113.3, 116.9], "iao_charge": 0.53, "iao_charge_in_the_clean_stack": -0.06}, {"atom": "Si119", "bonds_angstrom": {"O232": 1.594, "O186": 1.605, "O161": 1.762, "Si117": 2.295}, "bond_angles_degrees": [92.5, 102.0, 105.5, 112.4, 116.6, 122.5], "iao_charge": 1.37, "iao_charge_in_the_clean_stack": 0.49}], "new_bonds_angstrom": {"Si97–O232": 1.68, "Si119–O161": 1.76, "Si119–O232": 1.59}, "broken_bonds_angstrom": {"Si97–Si119": 3.01, "Si112–Si119": 3.08}, "largest_move_of_a_host_atom_angstrom": {"within 5 Å": 1.08, "beyond": 0.37}, "hirshfeld_spins": {"Si112": 0.56}, "hyperfine_couplings_MHz": [{"atom": "Si112", "isotope": "Si-29", "isotropic": -402.1, "principal_values": [-549.1, -330.5, -326.7]}, {"atom": "Si100", "isotope": "Si-29", "isotropic": -34.7, "principal_values": [-46.9, -29.0, -28.1]}, {"atom": "Si89", "isotope": "Si-29", "isotropic": -33.6, "principal_values": [-46.2, -27.8, -26.9]}, {"atom": "O161", "isotope": "O-17", "isotropic": -28.3, "principal_values": [-36.4, -24.6, -24.0]}], "localised_orbitals": [{"eV": 0.9, "spin": "down", "filling": 0.0, "share_on_the_near_atoms": 0.66, "largest_shares": {"Si112": 0.38, "Si109": 0.07, "Si101": 0.06}}], "included_correction_for_periodic_images_eV": 0.05, "near_atoms_angstrom": {"Si112": [-0.95, 0.64, -0.54], "Si109": [0.82, -0.9, -0.61], "O197": [1.71, -0.99, 0.76], "O161": [-0.75, 2.25, 0.23], "Si118": [-0.65, -2.73, -0.66], "O232": [1.37, 2.36, -1.3], "O193": [-1.5, -2.65, 0.76], "Si119": [0.64, 3.25, -0.19], "Si101": [-2.0, 0.89, -2.6], "O177": [-2.03, -0.85, 2.68], "Si100": [2.17, -0.97, -2.54], "Si154": [2.53, -1.99, 1.74], "Si155": [-2.64, -1.94, 1.65], "O186": [1.51, 3.38, 1.15], "Si137": [-1.98, 3.18, 1.06], "O170": [-3.67, -1.14, 0.71], "H121": [4.02, 0.97, 0.56], "Si97": [2.26, 2.71, -2.68], "Si99": [3.66, 0.86, -2.6], "Si117": [-0.69, 5.04, -0.74], "Si85": [0.77, 2.84, -4.49], "Si103": [3.48, 4.72, -2.51]}}, "change of HSE06's formation energy in a cell of twice the area, eV": 0.02, "higher_forms_without_the_electronic_search": {"r²SCAN": [{"eV_higher": 0.13, "net_spin_moment_mu_B": 1, "new_bonds_angstrom": {"Si109–O232": 1.65, "Si112–O232": 1.63, "Si119–O161": 1.86}, "broken_bonds_angstrom": {"Si109–Si112": 2.89, "Si112–Si119": 3.08}}]}}, {"charge": "0", "formation_energy_eV": {"HSE06": -3.92, "HISS": -4.23, "r²SCAN": -4.12}, "in_HSE06": {"net_spin_moment_mu_B": 0, "atoms": [{"atom": "O232", "bonds_angstrom": {"Si112": 1.616, "Si109": 1.624}, "bond_angles_degrees": [136.2], "iao_charge": -0.89}, {"atom": "Si109", "bonds_angstrom": {"O197": 1.615, "O232": 1.624, "Si118": 2.307, "Si100": 2.351}, "bond_angles_degrees": [101.2, 104.0, 108.3, 109.4, 115.0, 118.0], "iao_charge": 1.03, "iao_charge_in_the_clean_stack": 0.52}, {"atom": "Si112", "bonds_angstrom": {"O232": 1.616, "O161": 1.622, "Si119": 2.318, "Si101": 2.347}, "bond_angles_degrees": [101.3, 105.6, 106.4, 108.8, 116.5, 116.8], "iao_charge": 1.03, "iao_charge_in_the_clean_stack": 0.51}], "new_bonds_angstrom": {"Si109–O232": 1.62, "Si112–O232": 1.62}, "broken_bonds_angstrom": {"Si109–Si112": 3.01}, "largest_move_of_a_host_atom_angstrom": {"within 5 Å": 0.46, "beyond": 0.37}, "included_correction_for_periodic_images_eV": 0.0, "near_atoms_angstrom": {"O232": [0.0, 0.0, 0.0], "Si112": [-0.66, 1.32, -0.66], "Si109": [0.91, -1.24, -0.52], "O197": [1.9, -1.55, 0.71], "O161": [-1.8, 1.8, 0.39], "Si118": [-0.66, -2.93, -0.63], "O193": [-1.52, -2.71, 0.76], "Si119": [0.93, 3.0, -0.72], "Si101": [-1.94, 1.0, -2.6], "Si100": [2.17, -0.93, -2.48], "O177": [-1.97, -0.92, 2.72], "O186": [1.81, 3.03, 0.69], "Si155": [-2.62, -1.94, 1.66], "O170": [-3.61, -1.07, 0.73], "Si154": [2.77, -2.3, 1.83], "Si137": [-2.28, 3.15, 1.13], "H121": [4.04, 0.93, 0.63]}}, "change of HSE06's formation energy in a cell of twice the area, eV": -0.05, "higher_forms_without_the_electronic_search": {"r²SCAN": [{"eV_higher": 0.51, "net_spin_moment_mu_B": 0, "new_bonds_angstrom": {"Si112–O232": 1.62, "Si119–O232": 1.62}, "broken_bonds_angstrom": {"Si112–Si119": 3.04}}, {"eV_higher": 0.65, "net_spin_moment_mu_B": 0, "new_bonds_angstrom": {"Si98–O232": 1.63, "Si120–O232": 1.62}, "broken_bonds_angstrom": {"Si98–Si120": 3.24}}, {"eV_higher": 0.76, "net_spin_moment_mu_B": 0, "new_bonds_angstrom": {"Si101–O232": 1.63, "Si112–O232": 1.62}, "broken_bonds_angstrom": {"Si101–Si112": 3.19}}, {"eV_higher": 1.23, "net_spin_moment_mu_B": 0, "new_bonds_angstrom": {"Si106–O232": 1.63, "Si117–O232": 1.61}, "broken_bonds_angstrom": {"Si106–Si117": 3.12}}, {"eV_higher": 1.89, "net_spin_moment_mu_B": 0, "new_bonds_angstrom": {"Si97–O232": 1.67, "Si119–O161": 1.73, "Si119–O232": 1.6}, "broken_bonds_angstrom": {"Si97–Si119": 3.02, "Si112–Si119": 3.25}}, {"eV_higher": 1.97, "net_spin_moment_mu_B": 0, "new_bonds_angstrom": {"Si109–O232": 1.64, "Si112–O232": 1.69, "Si119–O161": 1.8}, "broken_bonds_angstrom": {"Si109–Si112": 2.77, "Si112–Si119": 3.14}}]}}], "to_add_to_HSE06's_formation_energies_eV": {"with O from amorphous SiO₂ that is in equilibrium with the element Si": 4.29}, "charges_tried_and_not_held": {"r²SCAN": {"−2": "an electron lay in the stack's own empty states, wholly or in part"}}, "agreement_of_the_functionals": {"formation_energies_of_one_sign": "3 of 3"}, "run_times": ["r²SCAN relaxation in our DFT code, 14 runs (231 to 232 atoms): 48 to 554 s each on 16 vCPUs (AMD EPYC, AMD EPYC 9R45, Intel Xeon, Intel Xeon 6975P-C).", "search of the defect's forms with the learned potential PET-MAD, 2 runs (232 atoms): 700 to 836 s each on 16 vCPUs (AMD EPYC).", "r²SCAN single point with a search for lower states in our DFT code, 2 runs (231 to 232 atoms): 91 to 139 s each on 16 vCPUs (AMD EPYC, Intel Xeon 6975P-C).", "r²SCAN rough single points on the proposed forms in our DFT code, 5 runs (232 atoms): 20 to 187 s each on 16 vCPUs (AMD EPYC, Intel Xeon, Intel Xeon 6975P-C).", "relaxations with a learned potential, and not DFT, 4 runs (232 atoms): 6 to 15 s each on one shared H100.", "r²SCAN relaxation in our DFT code, 13 runs (231 to 232 atoms): 11 to 18 s each on one H100.", "r²SCAN single point with a search for lower states in our DFT code, 2 runs (232 atoms): 11 to 12 s each on one H100.", "HSE06 relaxation in our DFT code (231 atoms): 241 s on 16 vCPUs (AMD EPYC).", "HSE06 single point with a search for lower states in our DFT code, 5 runs (231 to 232 atoms): 29 to 36 s each on one H100.", "HSE06 relaxation in our DFT code, 6 runs (232 to 463 atoms): 14 to 57 s each on one H100.", "HISS single point with a search for lower states in our DFT code, 4 runs (231 to 232 atoms): 43 to 59 s each on one H100.", "TASK single point with a search for lower states in our DFT code, 3 runs (232 atoms): 10 to 12 s each on one H100.", "TASK single point with a search for lower states in our DFT code (231 atoms): 85 s on 16 vCPUs (AMD EPYC).", "HSE06 relaxation in our DFT code (462 atoms): 34 s on one H200."]}